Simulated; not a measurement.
{"formula": "Sr2P4O12·6H2O", "space_group": "P-1", "property": "electric field gradients and quadrupole couplings", "method": {"name": "r²SCAN", "program": "dft", "known_error": "In our tests on 74 crystals, 83 quadrupole couplings of various elements lay typically 10% from the measured ones, and within 25% four times in five, though small ones can be far off."}, "notes": ["The gradients are for atoms at rest. Vzz is the tensor's principal value of largest size. A coupling is the size of eQVzz/h, for the isotope's tabulated quadrupole moment Q (Stone, IAEA, INDC(NDS)-0833, 2021). A site's number counts its element's sites in the structure's order.", "Our tests had no ²H. Where water or a CH₃, NH₃ or NH₄ group turns, a measured coupling is an average, and can be far smaller.", "The remaining notes are on the crystal's structure and ground state.", "A real form can lie above another if it is made at high pressure or temperature. DFT can also misrank two forms, as r²SCAN puts rutile above anatase, and hcp Co above bcc.", "The gap in r²SCAN is typically 20 to 30% too narrow, by our tests."], "caution": "Some of these results are doubtful; see the notes after them.", "values": {"sites": {"Sr": {"Vzz_1e21_V_per_m2": 2.6, "asymmetry": 0.11, "isotope": "87Sr", "quadrupole_coupling_size_MHz": 19.2, "highest_NQR_line_MHz": 3.19}, "H1": {"Vzz_1e21_V_per_m2": 3.46, "asymmetry": 0.12, "isotope": "2H", "quadrupole_coupling_size_MHz": 0.239, "highest_NQR_line_MHz": 0.186}, "H2": {"Vzz_1e21_V_per_m2": 3.39, "asymmetry": 0.1, "isotope": "2H", "quadrupole_coupling_size_MHz": 0.234, "highest_NQR_line_MHz": 0.182}, "H3": {"Vzz_1e21_V_per_m2": 4.02, "asymmetry": 0.09, "isotope": "2H", "quadrupole_coupling_size_MHz": 0.278, "highest_NQR_line_MHz": 0.215}, "H4": {"Vzz_1e21_V_per_m2": 3.64, "asymmetry": 0.11, "isotope": "2H", "quadrupole_coupling_size_MHz": 0.252, "highest_NQR_line_MHz": 0.196}, "H5": {"Vzz_1e21_V_per_m2": 3.34, "asymmetry": 0.12, "isotope": "2H", "quadrupole_coupling_size_MHz": 0.23, "highest_NQR_line_MHz": 0.18}, "H6": {"Vzz_1e21_V_per_m2": 3.39, "asymmetry": 0.12, "isotope": "2H", "quadrupole_coupling_size_MHz": 0.234, "highest_NQR_line_MHz": 0.183}, "P1": {"Vzz_1e21_V_per_m2": -8.16, "asymmetry": 0.63}, "P2": {"Vzz_1e21_V_per_m2": -7.91, "asymmetry": 0.54}, "O1": {"Vzz_1e21_V_per_m2": 8.38, "asymmetry": 0.08, "Vzz_axis": "towards a neighbouring P", "isotope": "17O", "quadrupole_coupling_size_MHz": 5.19, "highest_NQR_line_MHz": 1.55}, "O2": {"Vzz_1e21_V_per_m2": 8.15, "asymmetry": 0.26, "Vzz_axis": "towards a neighbouring P", "isotope": "17O", "quadrupole_coupling_size_MHz": 5.04, "highest_NQR_line_MHz": 1.49}, "O3": {"Vzz_1e21_V_per_m2": 13.2, "asymmetry": 0.39, "Vzz_axis": "at 26° to its shortest bond (to P)", "isotope": "17O", "quadrupole_coupling_size_MHz": 8.16, "highest_NQR_line_MHz": 2.38}, "O4": {"Vzz_1e21_V_per_m2": -12.5, "asymmetry": 0.85, "Vzz_axis": "at 89° to the line to its nearest atom, an H", "isotope": "17O", "quadrupole_coupling_size_MHz": 7.76, "highest_NQR_line_MHz": 2.1}, "O5": {"Vzz_1e21_V_per_m2": -12.9, "asymmetry": 0.91, "Vzz_axis": "at 89° to the line to its nearest atom, an H", "isotope": "17O", "quadrupole_coupling_size_MHz": 7.99, "highest_NQR_line_MHz": 2.15}, "O6": {"Vzz_1e21_V_per_m2": 8.1, "asymmetry": 0.04, "Vzz_axis": "towards a neighbouring P", "isotope": "17O", "quadrupole_coupling_size_MHz": 5.02, "highest_NQR_line_MHz": 1.5}, "O7": {"Vzz_1e21_V_per_m2": -13.1, "asymmetry": 0.86, "Vzz_axis": "at 89° to the line to its nearest atom, an H", "isotope": "17O", "quadrupole_coupling_size_MHz": 8.08, "highest_NQR_line_MHz": 2.19}, "O8": {"Vzz_1e21_V_per_m2": 12.9, "asymmetry": 0.43, "Vzz_axis": "at 24° to its shortest bond (to P)", "isotope": "17O", "quadrupole_coupling_size_MHz": 7.97, "highest_NQR_line_MHz": 2.31}, "O9": {"Vzz_1e21_V_per_m2": 8.04, "asymmetry": 0.34, "Vzz_axis": "towards a neighbouring P", "isotope": "17O", "quadrupole_coupling_size_MHz": 4.97, "highest_NQR_line_MHz": 1.46}}}, "structure": {"cell": {"a": 6.619, "b": 7.335, "c": 8.575, "alpha": 102.09, "beta": 109.91, "gamma": 95.34}, "sites": [["Sr", "2i", 0.096, 0.254, 0.1912], ["H", "2i", 0.2308, 0.5107, 0.7409], ["H", "2i", 0.2518, 0.4664, 0.913], ["H", "2i", 0.3411, 0.3264, 0.5716], ["H", "2i", 0.2824, 0.1441, 0.8973], ["H", "2i", 0.3432, 0.5317, 0.5556], ["H", "2i", 0.4772, 0.2958, 0.0415], ["P", "2i", 0.2593, 0.8037, 0.2608], ["P", "2i", 0.3435, 0.9077, 0.6263], ["O", "2i", 0.1393, 0.8974, 0.1274], ["O", "2i", 0.195, 0.9169, 0.7227], ["O", "2i", 0.2018, 0.8875, 0.4274], ["O", "2i", 0.2426, 0.5713, 0.8577], ["O", "2i", 0.2442, 0.4127, 0.5332], ["O", "2i", 0.2354, 0.5951, 0.2239], ["O", "2i", 0.3177, 0.2591, 0.9897], ["O", "2i", 0.4813, 0.1193, 0.6759], ["O", "2i", 0.4946, 0.7677, 0.6383]], "relaxed_in": "r²SCAN", "starting_structure": "a measured one from the Crystallography Open Database"}, "ground_state": {"method": "r²SCAN", "program": "dft", "energy_above_hull_meV_per_atom": 25, "magnetic_order": "none"}, "notes_on_the_results": {"notes": ["By Löwdin's projections, O3's p orbital along the axis of Vzz holds 1.47 electrons, and the two across it 1.80 each on average; O5's p orbital along the axis of Vzz holds 1.88 electrons, and the two across it 1.57 each on average; O7's p orbital along the axis of Vzz holds 1.90 electrons, and the two across it 1.57 each on average. These counts move charge from anions to cations, so they compare only between sites with like neighbours, and to about 0.03 electron. In our tests such counts followed large changes of a gradient, but not always those of about 10%.", "Where the asymmetry is near 1, Vzz's sign and axis say little.", "The remaining notes are on the crystal's structure and ground state.", "The crystal lies 25 meV per atom above another structure of this formula, one built by analogy with a form of CaH₆P₂O₉, in space group P-1 too but with its atoms arranged differently."]}, "run_times": {"this_property": ["r²SCAN single point with electric field gradients (36 atoms, 112 k-points): 10 s on 16 vCPUs (AMD EPYC).", "r²SCAN single point (36 atoms, 112 k-points): 24 s on 16 vCPUs (AMD EPYC).", "Together these used 9.1 vCPU-minutes."]}}